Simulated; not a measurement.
{"formula": "Mn21Si2C6", "space_group": "R3", "property": "orbital make-up of the electronic states", "method": {"name": "r²SCAN, with Löwdin's projections of the states", "program": "our DFT code", "known_error": "In our tests on 61 crystals, our DFT code and VASP agreed within 0.05 eV on a centre and 1 point on a share nine times in ten, but another choice of orbitals often changes a share by 10 to 60% of itself, and typically moves a centre by 0.1 eV, or by 0.3 for an early metal's d and 0.7 for a metal's p."}, "notes": ["Our DFT code projects the states on free atoms' orbitals, made orthogonal by Löwdin's method, and our own script averages over energy, so counts and shares are approximate.", "A shell's centre is the mean energy of the middle 80% of its filled states, over all its element's atoms, and its marks are the means around their 10% and 90% points. Its count includes its share of the bonds, so a formally empty shell has one too.", "Energies are from the Fermi level, and states are counted down to −12 eV, or −17 for Si 3p and C 2p. A shell may have gaps between its marks, so its centre is a mean and needn't be a level. Weight in a distant band can pull a mark far out, and the centre too.", "Densities of states are of both spins, and are converged to about 5%, except beside narrow peaks and in dips. Those at the Fermi level are averaged over about 0.1 eV, so beside a steep edge they take in its tail.", "The rest of the states lies in shells that aren't named, such as most elements' outer s, or in no orbital, as between the atoms. Most metals' empty p shells aren't projected on, so their neighbours' counts and shares take in part of that weight.", "The remaining notes are on the crystal's structure and ground state.", "r²SCAN can give a metal moments that are too large, or that the real one lacks, and can choose the wrong order.", "r²SCAN's large moments on Mn made several metals' volumes over 5% too large in our tests."], "caution": "The crystal's structure or ground state is in some doubt; see the notes after the results.", "structure": {"cell": {"a": 7.491, "c": 18.651}, "sites": [["Mn", "3a", 0, 0, 0], ["Mn", "3a", 0, 0, 0.2312], ["Mn", "3a", 0, 0, 0.6132], ["Mn", "9b", 0.0028, 0.6738, 0.95], ["Mn", "9b", 0.0132, 0.3373, 0.9482], ["Mn", "9b", 0.0183, 0.509, 0.7419], ["Mn", "9b", 0.0949, 0.5523, 0.1685], ["Mn", "9b", 0.1793, 0.3597, 0.8224], ["Mn", "9b", 0.2158, 0.4493, 0.3951], ["Si", "3a", 0, 0, 0.3587], ["Si", "3a", 0, 0, 0.8628], ["C", "9b", 0.0414, 0.5198, 0.8547], ["C", "9b", 0.183, 0.8115, 0.7113]], "relaxed_in": "r²SCAN", "starting_structure": "a calculated one from the Alexandria database"}, "values": {"filled_shells": {"Mn 3d": {"electrons_per_atom": 5.7, "centre_eV": -2.67, "lower_mark_eV": -5.2, "upper_mark_eV": -0.7}, "Si 3p": {"electrons_per_atom": 3.2, "centre_eV": -4.25, "lower_mark_eV": -6.6, "upper_mark_eV": -1.3}, "C 2p": {"electrons_per_atom": 3.5, "centre_eV": -5.27, "lower_mark_eV": -7.0, "upper_mark_eV": -2.4}}, "states_at_the_fermi_level_per_eV_per_atom": 0.52, "mean_states_per_eV_per_atom_in_ranges_from_the_fermi_level": {"−1.5 to 0 eV": 0.83, "−0.3 to 0 eV": 0.63, "0 to 0.3 eV": 0.45, "0 to 1.5 eV": 0.8}, "shares_at_the_fermi_level_percent": {"Mn 3d": 84, "C 2p": 4, "Si 3p": 3, "the rest": 9}, "states_at_the_fermi_level_per_eV_per_atom_of_its_element": {"Mn 3d": 0.6, "Si 3p": 0.2, "C 2p": 0.093}}, "ground_state": {"method": "r²SCAN", "program": "our DFT code", "energy_above_hull_meV_per_atom": 139, "magnetic_order": "ferrimagnetic", "kind_of_order_is_decided_in_this_method": false}, "notes_on_the_results": {"notes": ["Within 1.5 eV of the Fermi level the density of states, per eV and atom and averaged over about 0.1 eV, is highest (1.18) at −1.30 eV. Within 1.5 eV of the Fermi level it is lowest (0.43) at +0.15 eV.", "The remaining notes are on the crystal's structure and ground state.", "The crystal's relaxation began in space group Fm-3m with 29 atoms in the primitive cell, and didn't keep that symmetry.", "The magnetic order is undecided, since the runs disagree on how the lowest states rank."]}, "run_times": {"this_property": ["Our DFT code, r²SCAN single point with density of states (29 atoms, 7×7×7 k-mesh, 13×13×13 k-mesh for the density of states, spin-polarised): 24 min on 16 vCPUs (Intel Xeon)."]}}